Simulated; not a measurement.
{"formula": "Ca2Au3Zn4Ge", "space_group": "P-4m2", "property": "plasma frequency and Fermi velocity", "method": {"name": "r²SCAN", "program": "The DFT code and BoltzTraP2 26.3.1", "known_error": "In our tests on 28 metals, its plasma frequencies missed the measured ones by 13% in the median and were mostly too high, most of all in the magnets Fe and FeSn, at 1.7 and 2.6 times the measured."}, "notes": ["BoltzTraP2 interpolated the bands from 270 irreducible k-points. The sums over the Fermi surface are at 300 K, without spin–orbit coupling. The plasma frequency is Drude's, unscreened. All electrons are taken to have one mean free path λ, which isn't calculated. Correlations that make electrons heavier are left out."], "values": {"plasma_frequency_eV": 5.0, "rms_fermi_velocity_1e5_m_per_s": 6.97, "resistivity_times_mean_free_path_1e-16_ohm_m2": 14.7, "lowest_plasma_frequency_eV": 2.58, "highest_plasma_frequency_eV": 5.85, "resistivity_times_mean_free_path_along_best_axis_1e-16_ohm_m2": 10.9, "resistivity_times_mean_free_path_along_worst_axis_1e-16_ohm_m2": 48.7}, "structure": {"cell": {"a": 4.217, "c": 11.076}, "sites": [["Ca", "2g", 0, 0.5, 0.2448], ["Au", "1a", 0, 0, 0], ["Au", "2g", 0, 0.5, 0.638], ["Zn", "1c", 0.5, 0.5, 0.5], ["Zn", "1d", 0, 0, 0.5], ["Zn", "2g", 0, 0.5, 0.8646], ["Ge", "1b", 0.5, 0.5, 0]], "relaxed_in": "r²SCAN", "starting_structure": "a calculated one from the Alexandria database"}, "ground_state": {"method": "r²SCAN", "program": "dft", "energy_above_hull_meV_per_atom": 67, "magnetic_order": "none"}, "notes_on_the_results": {"notes": ["The plasma frequency is 5.85 eV in the ab plane and 2.58 along c, with a root mean square of 5.00. On their own k-mesh, these sums have 0.39 states per eV and atom at the Fermi level.", "The resistivity times λ is 10.9 × 10⁻¹⁶ Ω m² in the ab plane and 48.7 along c, with a harmonic mean of 14.7."]}, "run_times": {"this_property": ["r²SCAN single point with band energies (10 atoms, 256 k-points, bands at 50 k-points): 28 s on 4 vCPUs (AMD EPYC).", "r²SCAN single point with band energies, 4 runs (10 atoms, 256 k-points): from 13 s (bands at 270 k-points) to 32 s (bands at 320 k-points) on 16 vCPUs (AMD EPYC), summing to 85 s.", "BoltzTraP2, band interpolation and Boltzmann transport, 3 runs (10 atoms, 7 bands): from 8 s (50 irreducible k-points) to 12 s (270 irreducible k-points) on 4 vCPUs (AMD EPYC), summing to 30 s.", "Together these used 27 vCPU-minutes."]}}